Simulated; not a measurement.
{"formula": "KAcS2", "space_group": "R-3m", "property": "Bader charges", "method": {"name": "r²SCAN+rVV10, with Bader's analysis of the density", "program": "our DFT code", "known_error": "In our tests on over 100 crystals, our DFT code's and VASP's mean charges of an element differed by 0.01 e in the median, and by about 0.3 e at most, in perchlorates, where our DFT code's match a calculation with all the electrons."}, "notes": ["A Bader charge is not an oxidation state: in a salt it's usually smaller, and in an alloy it also counts how the atoms share the space.", "Our own script averages the atoms' charges, and gives any maximum of the density on a bond between two like atoms of a non-metal or metalloid to those atoms.", "The values leave out spin–orbit coupling.", "The remaining notes are on the crystal's structure and ground state.", "The gap in r²SCAN+rVV10 is typically 20 to 30% too narrow, by our tests."], "structure": {"cell": {"a": 4.41, "c": 21.858}, "sites": [["K", "3a", 0, 0, 0], ["Ac", "3b", 0, 0, 0.5], ["S", "6c", 0, 0, 0.2395]], "relaxed_in": "r²SCAN+rVV10", "starting_structure": "a calculated one from the Alexandria database"}, "values": {"mean_charges_e": {"K": 0.81, "Ac": 2.06, "S": -1.44}, "mean_basin_volumes_Å3": {"K": 21.8, "Ac": 25.2, "S": 37.9}}, "ground_state": {"method": "r²SCAN+rVV10", "program": "our DFT code", "energy_above_hull_meV_per_atom": 0, "magnetic_order": "none"}, "run_times": {"this_property": ["Our DFT code, r²SCAN+rVV10 single point with Bader charges (4 atoms, 338 k-points): 19 s on 4 vCPUs (Intel Xeon)."]}}